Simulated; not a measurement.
{"formula": "HfZrFeRu", "space_group": "F-43m", "property": "optical response and colour of a metal", "method": {"name": "r²SCAN", "program": "dft", "known_error": "In our tests on 21 metals, its reflectance near 633 nm missed the measured one by 4 percentage points in the median, but by 19 to 28 in copper, TiN and AuAl₂, and in an earlier test by 38 in VN."}, "notes": ["The spectrum is that of independent particles, without local fields or spin–orbit coupling. The free electrons' damping isn't calculated, but taken as 0.1 eV. The transitions between bands are smeared by 0.1 eV, and their lifetimes, which would smooth peaks and dips, are left out.", "A reflectance is a flat surface's at normal incidence, and the colour is that of its mirror reflection in daylight. They and ε are means over polarisations. The film is free-standing and has that mean ε, and the sunlight is AM1.5G. The sphere is far smaller than the wavelength, and a value for a range is a mean over photon energy. The dip is the lowest clear local minimum from 390 to 750 nm, and its place is only rough.", "These are the figures of the magnetic order that is given, and can change much with that order. The plasma energy and colour can be far off if the moments are false. Its magnetic order, with its orbitals, has less symmetry than the structure, and so adds to any difference between polarisations. Domains, or warmth, would average that part out.", "The lowest plasmon is taken as the first energy at which ε₁ rises through zero with an ε₂ under 2, or under 5 if that zero is sharp. The strongest peak of energy loss can lie far higher. Over 8 eV ε₁ often grazes zero, so the plasmon can be many eV wide, and another zero could have counted. Its energy hasn't been tested against measurement.", "The remaining notes are on the crystal's structure and ground state.", "r²SCAN puts the magnetic metals Cr, Fe and Co too low in energy beside many of their compounds, so one that has been made can seem unstable, most of all where that element is among its competing phases.", "r²SCAN can give a metal moments that are too large, or that the real one lacks, and can choose the wrong order."], "caution": "The crystal's structure or ground state is in some doubt; see the notes after the results.", "structure": {"cell": {"a": 6.418}, "sites": [["Hf", "4a", 0, 0, 0], ["Zr", "4b", 0.5, 0.5, 0.5], ["Fe", "4c", 0.25, 0.25, 0.25], ["Ru", "4d", 0.75, 0.75, 0.75]], "relaxed_in": "r²SCAN", "starting_structure": "a calculated one from the Alexandria database"}, "values": {"unscreened_plasma_energy_of_free_electrons_eV": 3.79, "lowest_plasmon_eV": 13.11, "interband_onset_eV": null, "reflectance_percent": {"450 nm": 52, "550 nm": 52, "633 nm": 49, "650 nm": 48}, "permittivity_at_633_nm": {"ε1": 11, "ε2": 20}, "dip_in_reflectance": {"wavelength_nm": 660, "reflectance_percent": 48}, "interband_ε2": {"0.5 eV": 45, "0.75 eV": 47, "1 eV": 34, "1.25 eV": 28, "1.5 eV": 23, "2 eV": 20, "3 eV": 22, "5 eV": 12}, "colour_CIELAB": {"L*": 77, "a*": -2, "b*": 0, "C*": 2}, "sunlight_absorbed_by_an_opaque_piece_percent": 45, "daylight_through_a_10_nm_film_percent": 19, "width_of_hyperbolic_range_eV": null, "absorption_of_a_small_sphere_in_water_um2_per_um3": {"400 to 700 nm": 9.6, "700 to 1350 nm": 5.1}, "mean_interband_ε2_from_800_to_2500_nm": 36}, "ground_state": {"method": "r²SCAN", "program": "dft", "energy_above_hull_meV_per_atom": 93, "magnetic_order": "antiferromagnetic"}, "notes_on_the_results": {"notes": ["The free electrons' plasma energy is 3.79 eV (3.9 at 16° from a, 3.9 at 16° from b and 3.6 along c). The mean ε₁ first rises through zero at 0.58 eV, but with an ε₂ of 55 that is too damped to count as a plasmon. The lowest zero that is sharp, or has little loss, is the plasmon at 13.11 eV.", "The mean ε₂ of the transitions between bands is already over 1 at 0.3 eV, the lowest energy that is looked at, so no onset is given. A clear window, in which it stays under 1 just above the plasmon, is looked for only where the plasmon lies under 5 eV.", "At 633 nm, depending on the polarisation, the reflectance runs from 48 to 50%, a contrast of 3 points by the unrounded values.", "The absorption of a small sphere of it in water has no strong, clear peak between 0.5 and 5 eV, but rises to 42 μm² per μm³ by 5 eV. The sphere's plasmon needs ε₁ near −3.5 and a small ε₂.", "From 0.51 eV to 1.05 eV, ε₁ is negative for one polarisation and positive for another, and that is the widest of several such stretches. But to count as hyperbolic it has to be larger in size than ε₂ in both, and no such range is 0.05 eV wide. Within that stretch it comes nearest at 0.88 eV, where ε is −4.7 + 40i along a and 5.2 + 42i along c.", "The order of its spins splits polarisations that the structure makes alike, so its contrast between polarisations and any hyperbolic range may owe something to that order, and aren't given as values.", "The remaining notes are on the crystal's structure and ground state.", "In its magnetic order, a distortion strains the crystal by up to 0.3%, which is averaged out in the structure that is given."]}, "run_times": {"this_property": ["r²SCAN single point with independent-particle optics (8 atoms, 640 k-points, 320-point k-mesh for the optics, 151 bands, k·p interpolation between the k-points, spin-polarised): 3.5 min on 4 vCPUs (Intel Xeon)."]}}